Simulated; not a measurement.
{"formula": "Ca6PuO8", "space_group": "Fm-3m", "property": "magnetic ground state among collinear orders", "method": {"name": "r²SCAN+U (U = 1 eV on Pu)", "program": "dft", "known_error": "Our tests don't give its error for the magnetic order of a compound of Np or Pu, and it can choose the wrong order, or give one to a crystal that really has none."}, "notes": ["The moments are spins alone, and a site's is that within a sphere whose radius is about 0.4 of its atom's shortest bond.", "A label such as O2 counts that element's sites, in the structure's order.", "The values with spin–orbit coupling rest on a further run, with no atom moved and the spins started along c. All the others leave it out. A small change in an actinide's spin doesn't show that the coupling matters little.", "The moments on plutonium are the spins alone, without the orbital moment, which opposes the spin and is usually as large or larger. The real moments on plutonium, and their order, may be quite different, or they may vanish.", "With spin–orbit coupling a gap in r²SCAN+U is usually too narrow, so it needn't be nearer the real one than the gap without."], "caution": "Some of these results are doubtful; see the notes after them.", "structure": {"cell": {"a": 9.651}, "sites": [["Ca", "24d", 0, 0.25, 0.25], ["Pu", "4a", 0, 0, 0], ["O", "8c", 0.25, 0.25, 0.25], ["O", "24e", 0.2289, 0, 0]], "relaxed_in": "r²SCAN+U (U = 1 eV on Pu)", "starting_structure": "a calculated one from the Alexandria database"}, "values": {"magnetic_order": "ferromagnetic", "kind_of_order_is_decided_in_this_method": false, "net_moment_μB_per_formula_unit": 4.0, "magnetisation_T": 0.21, "site_moments_μB": {"Pu": 3.59, "O2": -0.04}, "with_spin_orbit": {"sizes_of_spin_moments_μB": {"Pu": 3.43}, "net_spin_moment_μB_per_formula_unit": 3.86}, "without_it_on_the_same_k_points": {"sizes_of_spin_moments_μB": {"Pu": 3.59}, "net_spin_moment_μB_per_formula_unit": 4.0}, "list_of_orders": [{"order": "spins opposed in 2/3 of the Pu–Pu pairs at 6.82 Å", "energy_meV_per_magnetic_atom": -0.6}, {"order": "spins opposed in half of the Pu–Pu pairs at 6.82 Å", "energy_meV_per_magnetic_atom": -0.5}, {"order": "parallel spins", "energy_meV_per_magnetic_atom": 0}]}, "ground_state": {"method": "r²SCAN+U", "program": "dft", "energy_above_hull_meV_per_atom": 81}, "notes_on_the_results": {"notes": ["By their coarse meshes of k-points, the list's energies can be several meV off.", "The lowest orders that were compared lie within 1 meV per magnetic atom of each other, so in this method the crystal would order only below about 10 K, if at all, unless other pairs of spins couple more strongly.", "The magnetic order is undecided, since the lowest states are too close to rank with confidence. One of them has opposed spins and no net moment, and the values are for another.", "No state is clearly lower than this one, of those found from three collinear starts. The list's distances and energies, per Pu, are from rougher runs with fewer k-points, on the structure relaxed from parallel spins. With the full k-points, and relaxed only where that promised a gain, the best other state lies 0.2 meV per Pu lower. That is so slight that parallel spins are shown by convention. The gap depends on the order: in r²SCAN+U and on the same k-points, another state, with opposed spins and no net moment, has a gap that is 0.13 eV wider.", "The electrons with a U may settle in several states, and this is the lowest that a search found in this cell."]}}